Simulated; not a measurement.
{"formula": "CuSe2Cl", "space_group": "P2_1/c", "property": "orbital make-up of the electronic states", "method": {"name": "r²SCAN+rVV10, with Löwdin's projections of the states", "program": "our DFT code", "known_error": "In our tests on 61 crystals, our DFT code and VASP agreed within 0.05 eV on a centre and 1 point on a share nine times in ten, but another choice of orbitals often changes a share by 10 to 60% of itself, and typically moves a centre by 0.1 eV, or by 0.3 for an early metal's d and 0.7 for a metal's p."}, "notes": ["Our DFT code projects the states on free atoms' orbitals, made orthogonal by Löwdin's method, and our own script averages over energy, so counts and shares are approximate.", "A shell's centre is the mean energy of the middle 80% of its filled states, over all its element's atoms, and its marks are the means around their 10% and 90% points. Its count includes its share of the bonds, so a formally empty shell has one too.", "Energies are from the valence-band top, and states are counted down to −12 eV, or −17 for Se 4p and Cl 3p. A shell may have gaps between its marks, so its centre is a mean and needn't be a level. Weight in a distant band can pull a mark far out, and the centre too.", "The shares of the highest filled and the lowest empty state are means over any states that are degenerate with them. Those within 0.3 eV can differ, since a flatter band nearby can outweigh that state.", "The rest of the states lies in shells that aren't named, such as most elements' outer s, or in no orbital, as between the atoms. Most metals' empty p shells aren't projected on, so their neighbours' counts and shares take in part of that weight.", "These states are calculated without spin–orbit coupling, which would split Se 4p.", "The remaining notes are on the crystal's structure and ground state.", "r²SCAN+rVV10 puts Cu's and Ag's filled d levels too high, so such a compound's gap is typically 0.6 to 1.1 eV too narrow, and can close."], "values": {"filled_shells": {"Cu 3d": {"electrons_per_atom": 9.7, "centre_eV": -1.55, "lower_mark_eV": -3.6, "upper_mark_eV": -0.4}, "Se 4p": {"electrons_per_atom": 4.1, "centre_eV": -3.9, "lower_mark_eV": null, "upper_mark_eV": -0.9}, "Cl 3p": {"electrons_per_atom": 5.6, "centre_eV": -3.3, "lower_mark_eV": -4.8, "upper_mark_eV": -0.7}}, "shares_within_0.3_eV_of_the_valence_band_top_percent": {"Cu 3d": 53, "Se 4p": 26, "Cl 3p": 18, "the rest": 3}, "shares_within_0.3_eV_of_the_conduction_band_bottom_percent": {"Se 4p": 81, "Cu 3d": 7, "Cl 3p": 3, "the rest": 8}, "shares_of_the_highest_filled_state_percent": {"Cu 3d": 54, "Cl 3p": 23, "Se 4p": 20, "the rest": 2}, "shares_of_the_lowest_empty_state_percent": {"Se 4p": 84, "Cu 3d": 5, "Cl 3p": 4, "the rest": 8}}, "structure": {"cell": {"a": 7.678, "b": 4.799, "c": 11.316, "beta": 116.76}, "sites": [["Cu", "4e", 0.1773, 0.1661, 0.2478], ["Se", "4e", 0.2948, -0.0004, 0.6494], ["Se", "4e", 0.4231, 0.6716, 0.846], ["Cl", "4e", 0.0943, 0.0828, 0.8872]], "relaxed_in": "r²SCAN+rVV10", "starting_structure": "a calculated one from the Materials Project"}, "ground_state": {"method": "r²SCAN+rVV10", "program": "our DFT code", "energy_above_hull_meV_per_atom": 0, "magnetic_order": "none"}, "notes_on_the_results": {"notes": ["Part of Se 4p lies far down, among the s bands, which pull its lower mark down to −7.5 eV, so that isn't given as a value."]}, "run_times": {"this_property": ["Our DFT code, r²SCAN+rVV10 single point with density of states (16 atoms, 72 k-points, 576-point k-mesh for the density of states): 51 s on 16 vCPUs (AMD EPYC)."]}}